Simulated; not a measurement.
{"formula": "Ni4AuGa", "space_group": "C2/m", "property": "magnetocrystalline anisotropy and orbital moments", "method": {"name": "r²SCAN with spin–orbit coupling, in the projected form, by second variation, summed by tetrahedra, without the spins' canting", "program": "dft", "known_error": "On 20 ferromagnetic metals in our tests, given their measured structures and orders, it had the measured easy direction for 16 and the anisotropy constant within a factor of two for 10, but another order can reverse its sign. r²SCAN has no unique form for spins that can tilt. On 60 random magnets with small cells, in the DFT code but with smearing, older PAW data and coarser k-meshes, the spin–orbit part in its multicollinear form, which we trust less, differed from the projected form's by a median of 21%, and had the other sign for 6."}, "notes": ["The anisotropy is for 0 K, and includes the dipolar energy. We haven't tested the orbital moments against measurements.", "An element's sites are numbered as they come in the structure."], "caution": "Some of these results are doubtful; see the notes after them.", "structure": {"cell": {"a": 8.112, "b": 3.59, "c": 5.261, "beta": 108.51}, "sites": [["Ni", "4i", 0.3256, 0, 0.6554], ["Ni", "4i", 0.3352, 0, 0.1805], ["Au", "2a", 0, 0, 0], ["Ga", "2c", 0, 0, 0.5]], "relaxed_in": "r²SCAN", "starting_structure": "a calculated one from the Alexandria database"}, "values": {"anisotropy_constant_MJ_per_m3": 0.043, "anisotropy_energy_meV_per_magnetic_atom": 0.0049, "easy_axis": "b", "hard_axis": "[−0.14 0 1]", "direction_is_clear_of_the_k_point_error": false, "spin_magnetisation_T": 0.25, "orbital_moments_μB": {"spins along b": {"Ni1": 0.023, "Ni2": 0.04, "Au": 0.015}, "spins along [403]": {"Ni1": 0.027, "Ni2": 0.038, "Au": 0.015}}}, "ground_state": {"method": "r²SCAN", "program": "dft", "energy_above_hull_meV_per_atom": 105, "magnetic_order": "ferromagnetic"}, "notes_on_the_results": {"notes": ["Spin–orbit coupling is added to the collinear state by second variation. In r²SCAN the spin moments within atomic spheres are Ni1 0.41, Ni2 0.46, Au 0.04 μB.", "The easiest direction comes out as b. Spins along [403] cost 0.0049 meV per magnetic atom more, and along [−0.14 0 1], the hardest, 0.0714. The barrier between the first two is K = 0.043 MJ/m³, to within about 0.059 from the k-points and how they are summed. K is too near its error, so which direction is easier isn't settled.", "In meV per magnetic atom, the energy along [403] less that along b is made of −0.0004 from spin–orbit coupling in second variation with smearing, +0.0051 from removing the smearing and +0.0002 from the dipolar fields between the atoms (without a sample's shape). Half the change in each element's spin–orbit energy is Ni −0.0209, Au +0.0222, Ga −0.0045. That splits what two elements cause together equally between them, and would add up to the first part if second order were exact. The shares leave out what removing the smearing adds, so they are at best a rough guide to which element causes the anisotropy.", "Orbital moments are means over a site's atoms, projected on orthogonalised (Löwdin) atomic orbitals, in second variation, and positive where parallel to the atom's spin.", "The anisotropy field 2|K|/M would be 0.43 T and the hardness 0.92, but no field, magnetic hardness or energy product is given as a value, since K's sign isn't settled.", "The elements' parts nearly cancel, so second variation may be far off a self-consistent result.", "The dipolar part is summed over the spin density of the run without spin–orbit coupling. It leaves out each atom's field on itself, taking an atom to be all the points that lie nearest to it.", "In its projected form, r²SCAN sees the spin density only along the direction that is being tested, so a tilt of the spins away from that direction has no exchange field. Symmetry lets the spins cant when they lie along some of these directions. The projected form leaves out the energy of that canting, which can exceed the whole anisotropy, and reverse its sign.", "The finest k-mesh has 15,552 points. The directions' energies are summed on it by tetrahedra, which have no smearing but converge more slowly with the k-mesh. The density, the spin and orbital moments and the elements' shares have a Gaussian smearing of 0.1 eV. The PAW data and the cutoff, of 528 eV, are the defaults of the DFT code.", "The remaining notes are on the crystal's structure and ground state.", "DFT often gives a metal weak moments that the real one lacks, so this one's may not be real."]}, "run_times": {"this_property": ["r²SCAN single point (6 atoms, 576 k-points, spin-polarised): 39 s on 4 vCPUs (Intel Xeon).", "NumPy and SciPy, dipolar sum over the spin density: 4 s on 4 vCPUs (Intel Xeon).", "r²SCAN single point with force-theorem magnetic anisotropy, continued from the converged state, 2 runs (6 atoms, 576 k-points, spin-polarised): 7.1 min (4,608-point k-mesh for the non-self-consistent bands) and 15 min (15,552-point k-mesh for the non-self-consistent bands) on 4 vCPUs (Intel Xeon).", "Together these used 93 vCPU-minutes."]}}